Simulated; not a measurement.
{"formula": "BiInO3", "space_group": "Pna2_1", "property": "point defect", "of": {"defect": "In vacancy"}, "method": {"name": "r²SCAN supercell at one k-point, searched from several starting structures in PBEsol, corrected for its size, and set against HSE06's band edges", "program": "VASP 6.6.1, with our DFT code for the band edges and the permittivity, and pydefect 0.10.1 for the correction", "known_error": "This sort of defect wasn't checked systematically, but donors' levels deeper than 0.1 eV were 0.4 eV from measured ones on average, and anion vacancies' 0.6 eV; formation energies were 0.5 eV off for Schottky and Frenkel pairs, nearly all in halides, and a like calculation of neutral oxygen vacancies was 0.8 eV off."}, "notes": ["Charges from +3 to −3 were calculated, in a supercell of 80 atoms whose images lie 11.2 Å apart. There, at one mean-value k-point, away from Γ, VASP relaxed 52 defect structures with PBEsol, and then, with r²SCAN, the best at each charge that the defect held. A relaxation stops, often at its first step in the second functional, once it is predicted to gain under 4 meV more in the first or 8 meV in the second, and that gain is counted. One that runs out of steps may have up to 50 meV left. The size correction (after Kumagai and Oba) uses a static permittivity of 18 to 79 by axis.", "At a charge of −1 or above, the vacancy's holes can bond the anions around it in many ways. So further starting structures brought those anions together, or moved one towards the empty site. The most promising new structures, if any, were also relaxed in r²SCAN, and count where it finds them clearly lower. A still lower one isn't ruled out.", "Only the nearest neighbours are listed, so longer bonds may be left out. In such a compound of Bi, HSE06's gap may be too wide as well as too narrow, and the levels' depths err with it. The edges' error also passes into the formation energies of charged states, and of those with a shallow or localised carrier.", "The remaining notes are on the crystal's structure and ground state.", "With spin–orbit coupling a gap in r²SCAN is usually too narrow, so it needn't be nearer the real one than the gap without."], "caution": "Some of these results are doubtful; see the notes after them.", "structure": {"cell": {"a": 5.965, "b": 5.624, "c": 8.436}, "sites": [["Bi", "4a", 0.062, 0.0049, 0], ["In", "4a", 0.0023, 0.5023, 0.2208], ["O", "4a", 0.0457, 0.611, 0.4619], ["O", "4a", 0.1671, 0.163, 0.2254], ["O", "4a", 0.2045, 0.197, 0.6427]], "relaxed_in": "r²SCAN", "starting_structure": "a calculated one from the Materials Project"}, "values": {"host_band_gap_eV": 4.18, "stable_charges": null, "transition_levels": [{"charges": "-2/-3", "above_valence_band_eV": null, "below_conduction_band_eV": null}], "formation_energy_with_fermi_level_at_valence_band_top_eV": {"+3": 1.76, "-2": null, "-3": 6.86}, "formation_energy_with_fermi_level_in_mid_gap_eV": 0.59, "growth_for_these_energies": {"favours_the_defect": "most", "chemical_potentials_from_elements_at_0_K_eV": {"In": -2.98}, "in_equilibrium_with": ["the phases into which the crystal would decompose, in its place", "O₂ gas at 1000 K and 1 bar", "solid In₂O₃ from the Materials Project"]}, "opposite_growth": {"chemical_potentials_from_elements_at_0_K_eV": {"In": -1.42}, "in_equilibrium_with": ["the phases into which the crystal would decompose, in its place", "elemental Bi", "solid Bi₂O₃ from the Materials Project", "solid In₂O₃ from the Materials Project"], "adds_to_formation_energy_eV": 1.56}}, "ground_state": {"method": "r²SCAN", "program": "our DFT code", "energy_above_hull_meV_per_atom": 29, "magnetic_order": "none"}, "notes_on_the_results": {"notes": ["Aligned by the mean electrostatic potential, HSE06's valence-band top lies 0.54 eV below r²SCAN's, and its conduction-band bottom 0.18 eV above r²SCAN's, whose gap is 3.45 eV with the supercell's settings. These values leave out spin–orbit coupling, which narrows the ground state's gap by 0.41 eV. Unless it is said below, a deep level stays put while those edges move, so its depth changes by that edge's shift.", "The level (−2/−3) isn't settled: at a charge of −2, the search for a trapped hole found only one that has at most a quarter of its orbital on any one atom, and whose depth this method can't give. Such a carrier can still be a small polaron that one atom shares with its neighbours. By r²SCAN or r²SCAN+rVV10, with the self-interaction taken out, most that we examined had over two thirds of their orbital on seven atoms. Whatever that state's energy, the charges −1 and −3 cross 1.26 eV above the valence-band top and 2.92 eV below the conduction-band bottom.", "At a charge of −3, its 6 nearest O (at first 2.14 to 2.29 Å away) move by up to 0.2 Å outwards. At a charge of −1, its 6 nearest O (at first 2.14 to 2.29 Å away) move by up to 0.5 Å outwards and 0.1 Å inwards. At a charge of +1, its 6 nearest O (at first 2.14 to 2.29 Å away) move by up to 0.5 Å outwards and 0.1 Å inwards. At a charge of +3, one O atom nearby moves 2.0 Å, into the empty site, and then has 2 O at 1.42 to 1.50 Å.", "These energies put the crystal 29 meV per atom above its competing phases of other formulas, which is within the functional's error, so it is taken as level with them, which narrows the chemical potentials' range or fixes them.", "The following capture's numbers are only for information, and aren't settled, since the energy of one of its two charges isn't. At a charge of +3 the defect can capture an electron from the conduction-band bottom, which frees 3.34 eV. The atoms then move, by 8.7 amu^½ Å in mass-weighted distance, and give 1.19 eV to phonons, so the emission peaks at 2.14 eV. Of that relaxation, 0.23 eV is the correction for the cell's size, mostly for the ions' polarisation beyond it. The motion and its forces are only those within the cell. By the forces that set off that motion, the phonons' mean energy is 49 meV, and so the Huang–Rhys factor is 24. That makes the band 0.57 eV wide at half its height in the cold, and 0.66 eV at 300 K. The two states' parabolas cross 0.96 eV up, which is the classical barrier to capture without light. Any error in HSE06's gap passes into these energies. This capture is at the level (+3/+2), 0.84 eV above the valence-band top and 3.34 eV below the conduction-band bottom. That isn't among the levels above, since the state at a charge of +2 misses being stable by 0.31 eV where it comes nearest. In that state, with one unpaired electron and 65% of the atoms' spin on two O, one O atom nearby moves 1.3 Å, and then has 1 O at 1.40 Å.", "These further numbers aren't settled. A state at a charge of −2 isn't counted, since a carrier might trap itself more deeply. If it is counted, then by r²SCAN's own states, at +3, +2, +1, 0, −1, −2 and −3, the metastable (−2/−3) lies 0.40 eV above the valence-band top. A carrier in a wide orbital is counted from its band edge there, and moves with it from r²SCAN to HSE06. The energy of a hole in a wide orbital depends on the cell. At its one k-point, the perfect crystal's highest filled level lies 0.02 eV below the valence-band top. At a charge of −2 the search for a trapped hole found one that is bound by 0.91 eV, but only 21% of it lies on its leading atom. The distortion that traps the hole costs 0.78 eV, so that its light would peak at 2.49 eV.", "At a charge of +1, but for the move of the valence-band top to HSE06's, holes are bound hardly more deeply than in the perfect crystal, if at all, and may lie on the host. So that charge isn't counted. The charge 0 misses being stable by 0.56 eV. But its hole is taken to move with the valence-band top from r²SCAN to HSE06, which adds 0.54 eV, while those at +1 aren't, in much the same structure. So it may be stable, and its energy and levels aren't settled. With the Fermi level at the valence-band top, Bi on In's site and a distant vacancy of Bi together cost 1.0 eV less, so there this vacancy may turn into such a pair. Whether a charge more positive than −2 is stable isn't known, since that turns on an energy that this method can't give.", "These numbers aren't settled, and are only for information. The charges that came out stable are +3, +1, −1 and −3. With the Fermi level at the valence-band top, the formation energy came out at 2.60 eV at a charge of +2, 2.81 eV at +1, 4.14 eV at 0, 4.33 eV at −1 and 6.67 eV or less at −2. A bound isn't a run's energy, but that of the next charge with a weakly bound carrier added. Counted from the valence-band top, the runs put the level (+3/+1) at 0.53 eV, the level (+1/−1) at 0.76 eV and the level (−1/−3) at 1.26 eV.", "O₂ is taken as no richer than at 1000 K and 1 bar, and all else is at 0 K. With the Fermi level less than 1.89 eV below the conduction-band bottom its energy is below zero, so it would form until it had pushed the Fermi level back.", "The remaining notes are on the crystal's structure and ground state.", "Without spin–orbit coupling, a wide gap in r²SCAN of an oxide of Bi is typically within about 10% of the measured edge of absorption."]}, "run_times": {"this_property": ["Our DFT code, r²SCAN single point (20 atoms, 36 k-points): 16 s on 4 vCPUs (AMD EPYC).", "Our DFT code, HSE06 single point with band energies (20 atoms, 24 k-points, bands at 7 k-points): 2.0 min on 16 vCPUs (AMD EPYC).", "Our DFT code, r²SCAN single point with band energies (20 atoms, 64 k-points, bands at 4 k-points): 19 s on 4 vCPUs (AMD EPYC).", "Our DFT code, r²SCAN DFPT Γ-point phonons, permittivity and Born charges with their ground state (20 atoms, 36 k-points, further k-points of its own for the field's response): 62 s on 16 vCPUs (AMD EPYC).", "pydefect, finite-size charge corrections, 70 runs: 2 to 4 s each on 4 vCPUs (AMD EPYC), summing to 2.8 min.", "Its runs, timed or not, include those on the perfect crystal, and any on an element, but not those behind its hull of competing phases."]}}